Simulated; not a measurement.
{"film": "amorphous In–Ga–Zn oxide (In:Ga:Zn = 2:1:1)", "defect": "one added H", "method": "Plane-wave PAW DFT in VASP 6.6.1, with the potentials In_d, Ga_d_GW, Zn, O and H, at 450 eV, in a periodic amorphous cell of about 72 metal atoms, made self-consistent at the one k-point (¼, ¼, ¼). Each run begins with a rough one in PBEsol, which in a charged cell gives a BRMIX warning, as it starts from neutral atoms. Every run is a single point at a structure that r²SCAN relaxed in our DFT code, in a cell that a learned potential had quenched. A defect's structure is a minimum from a search about one site. It needn't be the lowest there, nor its charge the stable one. The cell has one defect for about 100 O, and a uniform background cancels any charge. Its O are matched to the perfect film's by the least movement, which also names any vacant site, and a distance from the defect is from the nearest of that site and its H. The O K edge is the absorption of X-rays by one O's 1s electron, in the dipole approximation, as the mean of three polarisations. The cell is made self-consistent, without spin, with a whole 1s electron or half of one taken from that O and from the cell, in the meta-GGA r²SCAN or LAK. With that density held, the empty levels are found at four special k-points. A line's energy is its level, plus the cost in total energy of the whole hole in the same functional, plus one constant for each method, which puts crystalline ZnO's highest peak at 537.6 eV, the median of seven published spectra, which span 1.1 eV. Lines are Gaussians, 1 eV wide at half height, and there are no vibrations or excitations of a second electron. Everything is for 528 to 548 eV. The edge is where the cross-section first reaches 0.25 Mb, the mean energy is weighted by it, and a peak is a maximum that stands out by 3% of the highest. An initial-state shift is the depth of r²SCAN's 1s level with no hole, less the mean in the perfect cell. For that, the levels of the half of the atoms that lie furthest from the defect are aligned with the perfect cell's. The O is the hydroxyl's, or at a vacancy the one within 4 Å whose level the vacancy changes most, up or down. It's compared with the O at the same site of the perfect film. A film's spectrum would be the mean over all its O. The initial-state shifts aren't corrected for the charged defect's periodic images or background. In, Ga and Zn count as bonded to O within 2.65, 2.35 and 2.5 Å, and to H within 2.45, 2.2 and 2.25, and H to O within 1.3.", "film's_making": "The film is modelled by 8 cubic, periodic and stoichiometric cells of 171 atoms, with no surface and no hydrogen of their own. A learned potential cooled each from a melt, at 10 K/ps from 1,900 to 700 K, at no pressure. r²SCAN relaxed the cells to zero pressure, though a cube keeps a shear stress of about 1 GPa, and aged them: it put a vacancy (neutral, and +2) or a proton at each O, or a hydride beside each metal atom, relaxed, undid that and relaxed again, and kept any form that was over 0.04 eV lower with no O–O or metal–metal bond. A wider search can still find lower ones. A sputtered or ALD film isn't made so, and its structure may differ.", "known_errors": "At three sites in r²SCAN with a whole hole, a 3×3×3 mesh in place of the four k-points changed the cross-section by 1% on average, and moved the edge and peaks by at most 0.1 eV, though a faint peak can come or go. No larger cell was tried, and no second code has repeated a spectrum.", "lab_check": "Six measured peaks of crystalline β-Ga₂O₃, In₂O₃ and Mg(OH)₂ were compared with our nearest ones. On the scale that we had fixed beforehand, from the highest peaks of ZnO and MgO, r²SCAN's with a whole hole were 1.0 eV off on average, or 30% of the peaks' spacing, which misses our bar of 15%. That matched different peaks of MgO, so after seeing the spectra we set the scale here on ZnO alone. On it the miss is 0.5 eV (15%) with a whole hole in either functional, which is no fresh test. Half a hole does as well on the oxides, but gives no separate first peak in the hydroxide. The heights weren't checked, and we found no measured spectrum of a film like these or of a defect.", "series": "O K edges: added H atoms in amorphous In–Ga–Zn oxide (In:Ga:Zn = 2:1:1)", "cell": {"name": "cell 5, site 92", "atoms_with_no_defect": "In36 Ga18 Zn18 O99", "side_Å": 13.19, "film's_density_g/cm³": 6.1}, "charge": "+1", "hydrogen_is": "a hydroxyl", "atoms_within_4_Å_of_the_defect_or_described_below,_by_their_numbers_in_this_cell,_xyz_in_Å": "H 171: 0.00 0.00 0.00; O 89: -0.14 0.79 -0.60; O 110: 0.06 -1.44 1.03; In 31: -0.07 -0.28 -2.41; O 168: 2.42 0.36 0.45; In 30: -1.48 1.94 0.66; O 92: -1.60 -1.53 -1.27; Ga 45: 1.88 -1.32 1.13; In 23: 1.63 2.19 -0.43; O 169: 1.68 -1.26 -1.89; O 115: 0.45 2.56 1.32; In 9: -1.26 -0.82 2.58; O 119: -3.11 0.87 -0.24; O 165: -1.83 1.20 2.51; In 12: -1.19 -3.22 0.26; Ga 41: -3.32 -0.74 -1.00; Ga 46: 1.01 1.95 2.92; O 167: 0.37 0.30 3.64; O 99: 0.41 1.40 -3.49; Ga 43: 1.82 -3.03 -1.49; O 116: 2.68 -2.74 0.14; In 19: 3.59 -0.40 -1.32; O 134: 2.95 1.52 -1.97; O 100: -2.31 -2.54 1.91", "O": "atom 89", "is": "a hydroxyl's O", "neighbours_(and_how_many_O_each_metal_has)": "In at 2.10 Å (5 O), In at 2.17 Å (5 O), In at 2.27 Å (6 O); H at 0.997 Å", "from_the_defect_Å": 1.0, "in_the_perfect_film": "In at 2.00 Å (5 O), In at 2.05 Å (5 O), In at 2.11 Å (6 O)", "moved_from_there_Å": 0.65, "initial-state_shift_in_r²SCAN_eV": 1.19, "of_which_the_change_from_the_perfect_film_eV": 1.7, "absorption_in_the_perfect_film": {"cross-section_in_Mb_at_every_0.5_eV_from_528_eV": {"r²SCAN, whole hole": "0.00 0.00 0.00 0.00 0.01 0.04 0.11 0.24 0.47 0.71 0.81 0.87 0.92 0.82 0.63 0.53 0.55 0.54 0.52 0.54 0.69 0.85 0.80 0.67 0.64 0.62 0.52 0.45 0.42 0.37 0.34 0.34 0.32 0.31 0.30 0.29 0.31 0.36 0.37 0.36 0.38", "r²SCAN, half a hole": "0.00 0.00 0.00 0.01 0.03 0.07 0.14 0.26 0.44 0.65 0.80 0.95 0.98 0.87 0.74 0.67 0.63 0.60 0.57 0.63 0.85 0.98 0.89 0.81 0.83 0.78 0.67 0.62 0.55 0.48 0.45 0.42 0.39 0.37 0.34 0.35 0.39 0.39 0.37 0.40 0.45", "LAK, whole hole": "0.00 0.00 0.00 0.00 0.01 0.05 0.12 0.27 0.49 0.69 0.75 0.84 0.93 0.83 0.62 0.52 0.53 0.53 0.51 0.52 0.67 0.84 0.77 0.64 0.60 0.58 0.50 0.43 0.40 0.36 0.35 0.34 0.32 0.31 0.30 0.28 0.31 0.35 0.36 0.35 0.39"}, "peaks_in_eV_(and_Mb)": {"r²SCAN, whole hole": "533.9 (0.92), 538.6 (0.86)", "r²SCAN, half a hole": "533.8 (0.99), 538.5 (0.98)", "LAK, whole hole": "534.0 (0.93), 538.6 (0.84)"}, "edge_eV": {"r²SCAN, whole hole": 531.53, "r²SCAN, half a hole": 531.48, "LAK, whole hole": 531.45}, "mean_energy_eV": {"r²SCAN, whole hole": 538.44, "r²SCAN, half a hole": 538.63, "LAK, whole hole": 538.41}}, "absorption_with_the_defect": {"cross-section_in_Mb_at_every_0.5_eV_from_528_eV": {"r²SCAN, whole hole": "0.00 0.00 0.00 0.00 0.00 0.00 0.00 0.00 0.00 0.02 0.06 0.17 0.41 0.71 0.84 0.84 0.85 0.85 0.93 1.08 1.15 1.08 1.07 1.15 1.00 0.79 0.75 0.70 0.66 0.64 0.56 0.46 0.37 0.33 0.31 0.30 0.30 0.28 0.25 0.23 0.24", "r²SCAN, half a hole": "0.00 0.00 0.00 0.00 0.00 0.00 0.00 0.00 0.01 0.04 0.09 0.20 0.40 0.63 0.73 0.76 0.70 0.63 0.63 0.67 0.76 0.81 0.91 1.23 1.64 1.55 1.23 1.04 0.95 0.90 0.83 0.67 0.52 0.45 0.42 0.40 0.38 0.33 0.30 0.30 0.31", "LAK, whole hole": "0.00 0.00 0.00 0.00 0.00 0.00 0.00 0.00 0.00 0.01 0.05 0.15 0.36 0.64 0.81 0.84 0.88 0.89 0.93 1.08 1.17 1.09 1.02 1.08 0.97 0.76 0.72 0.71 0.64 0.62 0.56 0.48 0.38 0.32 0.31 0.30 0.29 0.28 0.24 0.23 0.23"}, "peaks_in_eV_(and_Mb)": {"r²SCAN, whole hole": "538.0 (1.15), 539.5 (1.15)", "r²SCAN, half a hole": "535.5 (0.76), 540.1 (1.67)", "LAK, whole hole": "538.0 (1.17), 539.5 (1.08)"}, "edge_eV": {"r²SCAN, whole hole": 533.71, "r²SCAN, half a hole": 533.65, "LAK, whole hole": 533.77}, "mean_energy_eV": {"r²SCAN, whole hole": 539.45, "r²SCAN, half a hole": 540.14, "LAK, whole hole": 539.47}}, "change_from_the_perfect_film_eV": {"edge": {"r²SCAN, whole hole": 2.18, "r²SCAN, half a hole": 2.17, "LAK, whole hole": 2.32}, "mean energy": {"r²SCAN, whole hole": 1.01, "r²SCAN, half a hole": 1.51, "LAK, whole hole": 1.06}}, "run_times": ["r²SCAN ground state, with core levels and field gradients, in VASP, 2 runs (171 to 172 atoms): 755 to 950 s each on 16 vCPUs (AMD EPYC).", "r²SCAN single point with a core hole, and its absorption at that density, in VASP, 2 runs (171 to 172 atoms): 2,387 to 2,587 s each on 16 vCPUs (AMD EPYC).", "r²SCAN single point with half a core hole, and its absorption at that density, in VASP, 2 runs (171 to 172 atoms): 2,524 to 2,692 s each on 16 vCPUs (AMD EPYC).", "LAK single point with a core hole, and its absorption at that density, in VASP, 2 runs (171 to 172 atoms): 2,653 to 2,663 s each on 16 vCPUs (AMD EPYC).", "LAK ground state, with core levels and field gradients, in VASP, 2 runs (171 to 172 atoms): 784 to 1,151 s each on 16 vCPUs (AMD EPYC, Intel Xeon)."]}